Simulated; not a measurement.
{"formula": "KLiYCl5", "space_group": "C2/c", "property": "refractive index and optical absorption", "method": {"name": "r²SCAN+rVV10 by independent particles, moved to HSE06's gap, without excitons, local fields, phonons or spin–orbit coupling", "program": "dft", "known_error": "In our tests on 54 crystals with direct gaps over 1.2 eV, it missed the refractive index measured below the gap by 3% on average, while Abbe numbers were about a quarter too high, and absorption near the edge was often only half the measured."}, "notes": ["The onsets rest on HSE06's gap, which is too narrow in such halides, and leave out excitons, which lower a real edge and so take back part of that error. In our tests on five, that gap lay from 1.5 eV under the measured edge of absorption to 0.3 above it.", "The remaining notes are on the crystal's structure and ground state.", "The gap of a halide in r²SCAN+rVV10 is typically 25 to 35% too narrow, by our tests."], "structure": {"cell": {"a": 8.474, "b": 11.75, "c": 9.637, "beta": 111.37}, "sites": [["K", "4e", 0, 0.3573, 0.25], ["Li", "4e", 0, 0.687, 0.25], ["Y", "4a", 0, 0, 0], ["Cl", "4e", 0, 0.0918, 0.25], ["Cl", "8f", 0.1201, 0.198, 0.6177], ["Cl", "8f", 0.1863, 0.4313, 0.9414]], "relaxed_in": "r²SCAN+rVV10", "starting_structure": "a calculated one from the Alexandria database"}, "values": {"refractive_index_at_long_wavelengths": 1.64, "electronic_permittivity": 2.7, "refractive_index_at_589_nm": 1.66, "refractive_index_at_589_nm_by_polarisation": {"along c": 1.65, "perpendicular to the bc plane": 1.67, "along b": 1.67}, "birefringence_at_long_wavelengths": 0.019, "birefringence_at_589_nm": 0.02, "abbe_number": 43, "onset_of_direct_absorption_at_1_per_μm_eV": 6.47, "onset_above_band_gap_eV": 0.2, "onset_of_direct_absorption_at_10_per_μm_eV": 6.66, "direct_absorption_at_589_nm_per_μm": 0, "efficiency_of_an_ideal_solar_cell_0.5_μm_thick_by_direct_absorption_percent": 0.0}, "ground_state": {"method": "r²SCAN+rVV10", "program": "dft", "energy_above_hull_meV_per_atom": 38, "magnetic_order": "none"}, "notes_on_the_results": {"notes": ["Every transition is moved up by 0.93 eV, which makes the least direct gap 6.27 eV, as in HSE06. That is also its band gap.", "The transition across r²SCAN+rVV10's least direct gap, at Γ, is forbidden or nearly so: its Kane energy 2|p|²/m is under 0.01 eV. The first transition at that point whose mean Kane energy is 1 eV or more lies 0.38 eV higher.", "Some polarisation reaches 1 per μm at 6.38 eV, and at 6.55 eV all of them do, a spread of 0.17 eV. The first polarisation lies at 12° from a and the last along b, 90° apart.", "Up to 13 eV, the mean ε₂, smoothed by 0.1 eV, has peaks of 3.5 at 7.1 eV and 3.6 at 10.2 eV."]}, "run_times": {"this_property": ["HSE06 single point with band energies (16 atoms, 12 k-points, bands at 4 k-points): 10 s on 16 vCPUs (AMD EPYC).", "r²SCAN+rVV10 single point with independent-particle optics (16 atoms, 45 k-points, 148 bands, k·p interpolation between the k-points): 52 s on 4 vCPUs (AMD EPYC).", "r²SCAN+rVV10 single point with independent-particle optics (16 atoms, 45 k-points, 1 k-point for the optics, 55 empty bands): 22 s on 4 vCPUs (AMD EPYC).", "Together these used 7.6 vCPU-minutes."]}}